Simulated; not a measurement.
{"formula": "PtP2S6", "space_group": "C2", "property": "band gap under pressure", "method": {"name": "r²SCAN+rVV10, from cells of slightly less and more volume with the shape and atoms relaxed, at 0 K", "program": "dft", "known_error": "In our tests of r²SCAN on nine mostly stiff crystals without moments, the gap's dE/d ln V was on average 1.0 eV from the measured one and its dE/dP 7 meV per GPa, though a soft crystal's error per GPa can be many times that."}, "notes": ["Its molecules, chains or layers are only weakly bound to one another, so the modulus, and any slope per GPa, is rough.", "The slopes leave out spin–orbit coupling, which can change them.", "The remaining notes are on the crystal's structure and ground state.", "The gap in r²SCAN+rVV10 is typically 20 to 30% too narrow, by our tests."], "values": {"gap_slope_with_pressure_meV_per_GPa": -65.4, "gap_slope_with_log_volume_eV": 1.72, "least_direct_gap_slope_with_log_volume_eV": 1.14, "hydrostatic_bulk_modulus_GPa": 26.3}, "structure": {"cell": {"a": 5.784, "b": 10.016, "c": 6.705, "beta": 106.22}, "sites": [["Pt", "2a", 0, 0, 0], ["P", "4c", 0.0548, 0.6667, 0.1679], ["S", "4c", 0.2378, 0.8411, 0.2447], ["S", "4c", 0.2372, 0.1596, 0.2427], ["S", "4c", 0.2398, -0.0002, 0.7568]], "relaxed_in": "r²SCAN+rVV10", "starting_structure": "a calculated one from the Alexandria database"}, "ground_state": {"method": "r²SCAN+rVV10", "program": "dft", "energy_above_hull_meV_per_atom": 8, "band_gap_eV": 1.26, "band_gap_with_spin_orbit_eV": 1.2, "magnetic_order": "none"}, "notes_on_the_results": {"notes": ["With 2% less and more volume (steps of 0.02 in ln V), and the shape and atoms relaxed, the pressure changes by +0.58 and −0.47 GPa, which is a bulk modulus of 26.3 GPa. Each 1% of volume changes a by 0.15%, b by 0.15% and c by 0.66%, and the angles too.", "The r²SCAN+rVV10 gap changes by −37 meV when squeezed and by +32 meV when stretched, so dE/d ln V is 1.72 eV and dE/dP is −65.4 meV per GPa.", "The least direct gap changes by −23 meV when squeezed and by +22 meV when stretched, so its dE/d ln V is 1.14 eV and its dE/dP is −43.4 meV per GPa."]}, "run_times": {"this_property": ["r²SCAN+rVV10 relaxation in a fixed cell, 9 runs (9 atoms, 192 k-points): from 9 s (1 step) to 22 s (5 steps) on 16 vCPUs (AMD EPYC), summing to 2.2 min.", "r²SCAN+rVV10 single point with band energies, 3 runs (9 atoms, 48 k-points, bands at 63 k-points): 17 s each on 4 vCPUs (AMD EPYC), summing to 51 s.", "Together these used 39 vCPU-minutes."]}}